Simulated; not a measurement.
{"formula": "Y2Cu3Zn", "space_group": "Cm", "property": "optical response and colour of a metal", "method": {"name": "r²SCAN", "program": "dft", "known_error": "In our tests on 21 metals, its reflectance near 633 nm missed the measured one by 4 percentage points in the median, but by 19 to 28 in copper, TiN and AuAl₂, and in an earlier test by 38 in VN."}, "notes": ["The spectrum is that of independent particles, without local fields or spin–orbit coupling. The free electrons' damping isn't calculated, but taken as 0.1 eV. The transitions between bands are smeared by 0.1 eV, and their lifetimes, which would smooth peaks and dips, are left out.", "A reflectance is a flat surface's at normal incidence, and the colour is that of its mirror reflection in daylight. They and ε are means over polarisations. The film is free-standing and has that mean ε, and the sunlight is AM1.5G. The sphere is far smaller than the wavelength, and a value for a range is a mean over photon energy.", "r²SCAN puts the filled d bands of Cu too high, so any transitions from them begin too low, in a true metal by some tenths of an eV.", "The lowest plasmon is taken as the first energy at which ε₁ rises through zero with an ε₂ under 2, or under 5 if that zero is sharp. The strongest peak of energy loss can lie far higher. Over 8 eV ε₁ often grazes zero, so the plasmon can be many eV wide, and another zero could have counted. Its energy hasn't been tested against measurement."], "values": {"unscreened_plasma_energy_of_free_electrons_eV": 4.02, "least_unscreened_plasma_energy_over_polarisations_eV": 3.25, "polarisation_of_plasmon_and_onset": "in the direction in which the crystal conducts best", "lowest_plasmon_eV": 12.83, "interband_onset_eV": null, "reflectance_percent": {"450 nm": 45, "550 nm": 62, "633 nm": 70, "650 nm": 70}, "permittivity_at_633_nm": {"ε1": -11, "ε2": 14}, "interband_ε2": {"0.5 eV": 87, "0.75 eV": 69, "1 eV": 46, "1.25 eV": 32, "1.5 eV": 22, "2 eV": 13, "3 eV": 8.8, "5 eV": 5.2}, "plasmonic_quality_−ε1/ε2_at_633_nm": 0.81, "colour_CIELAB": {"L*": 83, "a*": 3, "b*": 15, "C*": 16}, "sunlight_absorbed_by_an_opaque_piece_percent": 33, "daylight_through_a_10_nm_film_percent": 37, "width_of_hyperbolic_range_eV": 0.0, "absorption_of_a_small_sphere_in_water_um2_per_um3": {"400 to 700 nm": 26, "700 to 1350 nm": 4.0}, "mean_interband_ε2_from_800_to_2500_nm": 49}, "structure": {"cell": {"a": 9.697, "b": 4.311, "c": 6.885, "beta": 131.18}, "sites": [["Y", "2a", 0, 0, 0], ["Y", "2a", 0.0959, 0, 0.5932], ["Cu", "2a", 0.3786, 0, 0.1857], ["Cu", "2a", 0.3875, 0, 0.5813], ["Cu", "2a", 0.7078, 0, 0.0087], ["Zn", "2a", 0.7166, 0, 0.4031]], "relaxed_in": "r²SCAN", "starting_structure": "a calculated one from the Alexandria database"}, "ground_state": {"method": "r²SCAN", "program": "dft", "energy_above_hull_meV_per_atom": 6, "magnetic_order": "none"}, "notes_on_the_results": {"notes": ["The free electrons' plasma energy is 4.02 eV (4.9 along b, 3.8 at 3° from c and 3.2 nearly perpendicular to the bc plane). The plasmon is given for light polarised in the direction in which the crystal conducts best. That polarisation's ε₁ first rises through zero at 2.76 eV, but with an ε₂ of 7.1 that is too damped to count as a plasmon. The lowest zero that is sharp, or has little loss, is the plasmon at 12.83 eV.", "Up to 8 eV, the mean ε₂ of the transitions between bands has a local peak of 5.0 at 6.1 eV. For light polarised in the direction in which the crystal conducts best, the ε₂ of the transitions between bands is already over 1 at 0.3 eV, the lowest energy that is looked at, so no onset is given. A clear window, in which it stays under 1 just above the plasmon, is looked for only where the plasmon lies under 5 eV.", "At 633 nm, depending on the polarisation, the reflectance runs from 67 to 73%, a contrast of 6 points.", "The absorption of a small sphere of it in water has no strong, clear peak between 0.5 and 5 eV, but rises to 97 μm² per μm³ by 5 eV. The sphere's plasmon needs ε₁ near −3.5 and a small ε₂.", "From 5.41 eV to 6.15 eV, ε₁ is negative for one polarisation and positive for another, and that is the widest of several such stretches. But to count as hyperbolic it has to be larger in size than ε₂ in both, and no such range is 0.05 eV wide. Within that stretch it comes nearest at 5.68 eV, where ε is −1.7 + 4.3i at 11° from a and 0.58 + 4.5i at 52° from c."]}, "run_times": {"this_property": ["r²SCAN single point with independent-particle optics (6 atoms, 560 k-points, 280-point k-mesh for the optics, 90 bands, k·p interpolation between the k-points): 2.0 min on 4 vCPUs (AMD EPYC)."]}}